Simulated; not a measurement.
{"defect": "a dangling bond on Ge, backed by three O", "passivant": "H", "place": "5.9 Å into the amorphous GeO₂ from interface 2, Ge(111) under GeO₂", "stack": "GeO₂ on Ge(111)", "series": ["one dangling bond's passivants (at H94, a dangling bond on Ge, backed by three O) in a stack of GeO₂ on Ge(111), by the passivant", "H on the dangling bonds in a stack of GeO₂ on Ge(111)"], "model": "The clean cell has 187 atoms and is 12.0 × 10.6 Å in the plane. It repeats 16 Å of Ge and 12 Å of amorphous GeO₂, with no vacuum. In the plane the Ge has r²SCAN's lattice constant (a = 5.677 Å). The film is one small, fully bonded network of about 3.7 g/cm³, which stands in for the glass. The channel's atoms with one, two and three bonds to O number 7, 0 and 1 at interface 1, and 7, 0 and 1 at interface 2. The cell is one of 48 networks that were annealed by switching bonds under a model of springs, with four H atoms on chosen sorts of site. The learned potential PET-MAD relaxed the lowest, and r²SCAN chose among eight for a low energy, a clean gap, a small field in the channel and a usual density. The cell was aged until 47 anneals and pushes with PET-MAD proposed nothing that r²SCAN put 0.01 eV lower. r²SCAN then relaxed its atoms and its period. A real interface has many local structures, and this is only one.", "method": "Plane-wave PAW DFT in our DFT code, with waves that fade out about a cutoff of 510 eV and end at 561, the one k-point (¼, ¼, ¼) and 0.01 eV of Gaussian smearing. The meta-GGA r²SCAN and the screened hybrid HSE06 each relaxed all the atoms, at a fixed lattice. The learned potential PET-MAD, which knows no charge, relaxed 12 starts of the bare defect and 13 with the passivant, and proposed their forms. Rough neutral single points, and then the relaxed states' orbitals, suggested which charges could be stable with the Fermi level between about -1.6 and 1.8 eV on HSE06's scale below. No charge past ±4 was tried, nor past ±2 in a cell that differs from the clean one only by an O atom or an added H. r²SCAN relaxed the likeliest forms, and any that were built by rule, with the charge +1, 0 or −1 when bare and 0 with the passivant. In each charge that the passivated one held, it also relaxed any new form among the lowest two that another learned potential found from those forms and 32 or more distortions. HSE06 relaxed the lowest of them, and further starts. Each charge's lowest state was then solved again with a free spin and a search for lower electronic states. A charge counts only if it stays at the defect, and its periodic images are removed by this study's own solution of Komsa and Pasquarello's model for layered dielectrics. The single points are only of the charges that HSE06 holds. So small a cell can't show a shallow level. A layer's band edges are calculated apart, in the same functional on a k-mesh, and lined up by the potential at its inner atoms. They are the bulk material's, and lack a thin layer's confinement, though a monolayer's are those of the lone sheet. A crystal's have r²SCAN's shift from spin–orbit coupling, which nothing else has, and a glass's lie in the tails of its bands. No energy has vibrations or temperature.", "known_errors": "Against 10 measured activation energies of H₂'s reaction with dangling bonds and of the H's loss, with zero-point terms, HSE06 was 0.35 eV off on average (16% of their size). That missed our marks, but beat predicting no change between like cases. The others' mean misses were: HISS 0.36 eV (17%), r²SCAN 0.39 eV (18%). At the Si and Ge of a channel, its barriers counted from H₂ in the gas were on average 0.33 eV too low (21%), and its energies to free an H atom 0.48 eV too high (18%). Some of the measured barriers count from H₂ dissolved in the oxide, which could move that first error by 0.1 eV (6%) either way. Those are all in Si, SiGe, SiC or SiO₂, and no other material's, passivant's or step's energy was checked. r²SCAN's anharmonic X–H stretches were on average 2.6% from 12 measured ones, some of them on free surfaces. That failed our check, as it did no better between like cases than predicting no change. Against 10 measured levels of dangling bonds at Si and SiC under SiO₂, HSE06 was 0.58 eV off on average (28% of the gap). That failed our check, as it did no better between like cases than predicting no change. On Si its +1/0 levels were on average 0.31 eV too low (28%), and its 0/−1 levels 0.13 eV too high (12%). On SiC those of a C adatom over a second-layer C, which may not be the measured centre, were 2.01 eV too high (62%). Against 46 measured levels of main-group defects in bulk crystals, placed in the middle of such stacks' channels, HSE06 gave a value for 43, and was 0.13 eV off on average (7% of the gap). That missed our marks, but beat predicting no change between like cases. Against 24 measured levels of transition metals placed likewise, HSE06 was 0.18 eV off on average (13% of the gap). That passed our check. Against 9 measured levels in insulators, which are less surely assigned, HSE06 gave a value for 7, and was 0.54 eV off on average (8% of the insulator's calculated gap), mostly too low. That missed our marks, but beat predicting no change between like cases. Against 36 measured valence offsets at insulators, HSE06 was 0.73 eV off on average (36% of their size), mostly too low. That missed our marks, but beat predicting no change between like cases. HSE06's isotropic hyperfine couplings were a median of 22% from 9 measured ones. That missed our marks, but beat predicting no change between like cases. This stack's HSE06 barrier for holes from Ge into amorphous GeO₂, as a mean over its interfaces, is 0.59 eV (15%) under the median of 3 laboratories' measurements, which span 0.9 eV. A 4×4 k-mesh moved r²SCAN's formation energies of seven defects by up to 0.03 eV (about 1%) in a stack on Si that is 12 Å wide, and a Si vacancy's by 0.18 eV (about 5%) in one of 11 Å. The search for forms had one round unless the method says two, and it can miss a lower one, above all in a glass. After one round, a harder search put some charge over 0.1 eV lower in r²SCAN in 18 of 70 random defects, by 0.55 eV on average (19% of those formation energies) and up to 1.3. After two, a third round did so in 8 of 50 others, by 0.47 eV on average (23% of those formation energies) and up to 1.0. A state with fewer than two unpaired electrons had our DFT code's light search for lower electronic states, and its standard one lowered none of 180 such states. In 139 defects, VASP's r²SCAN levels on the same structures differed by 0.02 eV on average (0.8% of the first layer's HSE06 gap). In 73 cases drawn at random, a wider search from another seed found a passivated form over 0.1 eV lower in r²SCAN for 21, by up to 3.44 eV (74% of its binding energy). In 69 cases, VASP's r²SCAN binding energy on the same structures differed by 0.03 eV on average (0.5%).", "notes": ["The passivated site is the clean stack's own, which was built round this H.", "In each charge the search preferred forms in which the passivant stays as a cap on that atom. One with other bonds can be lower.", "The lone interstitial: In HSE06's charge +1 it brings the new bond O126–H188.", "Bare: The defect may have further levels in its own layer's wider gap, since a charge whose orbital lies in the bands of Ge can't be kept on it here.", "Bare: In charge +1 it lies 5.0 Å into the amorphous GeO₂ from interface 1, Ge(111) under GeO₂.", "With the passivant: No other charge was run, as no form had an orbital at the defect that could take one in that range. This cell can't show a shallow level.", "With the passivant: The defect may have further levels in its own layer's wider gap, since a charge whose orbital lies in the bands of Ge can't be kept on it here."], "conventions": "Edges, levels and orbitals count from each functional's own valence edge of Ge, where that layer comes nearest to the bare defect, though a lone interstitial inside that layer counts from the edge at its own place. A built-in field makes that edge vary with depth, which moves any energy that changes the charge. A binding energy is what it takes to remove the passivant, and a reaction energy is negative where passivation gives energy off. An energy at an edge or at mid-gap has the Fermi level there in Ge, and each defect in its lowest held charge. Atoms keep their numbers in the clean stack, added ones follow those, and z runs across the layers. Each near atom is at its periodic image nearest the defect, so a bond may cross the cell's edge. An IAO charge is an atom's charge in our DFT code's intrinsic atomic orbitals.", "band_edges_eV": {"HSE06": {"Ge": {"valence": 0.0, "conduction": 0.67}, "amorphous GeO₂": {"valence": -3.35, "conduction": 1.84}}, "HISS": {"Ge": {"valence": 0.0, "conduction": 0.93}, "amorphous GeO₂": {"valence": -3.85, "conduction": 2.43}}, "TASK": {"Ge": {"valence": 0.0, "conduction": 0.73}, "amorphous GeO₂": {"valence": -2.93, "conduction": 2.3}}, "r²SCAN": {"Ge": {"valence": 0.0, "conduction": 0.26}, "amorphous GeO₂": {"valence": -2.69, "conduction": 1.25}}, "G₀W₀ from HSE06, in the bulk crystal, on HSE06's scale, with no like correction to the defect's levels": {"known_error": "G₀W₀'s edges aren't shown to be better than the hybrids'.", "Ge": {"valence": -0.51, "conduction": 0.27}}}, "binding_energy_eV": {"against a free H atom": {"with both in charge 0": {"HSE06": 3.62, "HISS": 3.76, "r²SCAN": 3.62}, "at the valence edge": {"HSE06": 3.19, "HISS": 3.29, "r²SCAN": 3.48}, "at mid-gap": {"HSE06": 3.53, "HISS": 3.75, "r²SCAN": 3.61}, "at the conduction edge": {"HSE06": 3.45, "HISS": 3.63, "r²SCAN": 3.58}}, "against interstitial H, as found at one place 4.7 Å into the amorphous GeO₂": {"at the valence edge, where HSE06 gives that the charge +1": {"HSE06": 0.59, "r²SCAN": 1.08}, "at mid-gap, where HSE06 gives that the charge +1": {"HSE06": 1.25, "r²SCAN": 1.34}, "at the conduction edge, where HSE06 gives that the charge +1": {"HSE06": 1.51, "r²SCAN": 1.44}}}, "reaction_energy_at_mid-gap_eV": {"exchanging atoms with H₂ molecules": {"HSE06": -1.26, "HISS": -1.49, "r²SCAN": -1.28}}, "effect on the gap of Ge": {"bare, it has a deep level in the gap; with the passivant, it is neutral across the gap": ["HSE06", "HISS", "r²SCAN"]}, "lowest_held_charges_as_the_Fermi_level_rises_through_that_gap": {"bare": {"HSE06": ["+1", "0", "−1"], "HISS": ["+1", "0", "−1"], "TASK": ["+1", "0", "−1"], "r²SCAN": ["+1", "0", "−1"]}, "passivated": {"HSE06": ["0"], "HISS": ["0"], "r²SCAN": ["0"]}}, "charge_transition_levels_eV": {"bare": {"+1/0": {"HSE06": 0.42, "HISS": 0.47, "TASK": 0.09, "r²SCAN": 0.13}, "0/−1": {"HSE06": 0.5, "HISS": 0.8, "TASK": 0.38, "r²SCAN": 0.22}}, "passivated": "No deep level was found."}, "agreement_of_the_functionals": {"spread_of_the_binding_energy_at_mid-gap": "0.22 eV, or 6% of HSE06's binding energy", "all_give_the_reaction_with_the_elements_one_sign": true, "all_give_one_effect_on_the_gap": true}, "bare_at_mid-gap_in_HSE06": [{"charge": "+1", "net_spin_moment_mu_B": 0, "atoms": [{"atom": "Ge93", "bonds_angstrom": {"O180": 1.71, "O146": 1.713, "O155": 1.755, "O135": 1.905}, "bond_angles_degrees": [85.6, 106.7, 114.5, 114.6, 115.7, 116.2], "iao_charge": 1.68, "iao_charge_in_the_clean_stack": 1.41}], "new_bonds_angstrom": {"Ge93–O135": 1.9}, "largest_move_of_a_host_atom_angstrom": {"within 5 Å": 1.17, "beyond": 0.91}, "included_correction_for_periodic_images_eV": 0.06}], "passivated_in_HSE06": [{"charge": "0", "net_spin_moment_mu_B": 0, "atoms": [{"atom": "Ge93", "bonds_angstrom": {"H94": 1.507, "O155": 1.745, "O146": 1.752, "O180": 1.769}, "bond_angles_degrees": [104.0, 106.6, 108.4, 109.9, 113.1, 114.3], "iao_charge": 1.41, "iao_charge_in_the_clean_stack": 1.41}, {"atom": "H94", "bonds_angstrom": {"Ge93": 1.507}, "iao_charge": -0.08, "iao_charge_in_the_clean_stack": -0.08}], "distances_across_the_defect_angstrom": {"Ge93–H94": 1.51}, "largest_move_of_a_host_atom_angstrom": {"within 5 Å": 0.01, "beyond": 0.0}, "included_correction_for_periodic_images_eV": 0.0, "near_atoms_angstrom": {"H94": [-0.13, -0.18, 0.72], "Ge93": [0.13, 0.18, -0.72], "O155": [-1.37, 0.45, -1.56], "O146": [0.98, -1.07, -1.6], "O180": [1.15, 1.62, -0.92], "O156": [0.61, 2.33, 1.72], "Ge111": [1.52, 2.79, 0.3], "O162": [0.57, 0.01, 3.3], "Ge100": [0.45, -2.58, -2.24], "O177": [-0.86, -3.23, -1.29], "Ge102": [-1.79, 0.63, -3.22], "Ge98": [1.13, 1.65, 3.21], "O153": [3.48, -0.68, 1.57], "O185": [-2.11, 0.65, 3.27], "O163": [-1.36, -2.01, 3.13], "Ge121": [-0.99, -0.51, 3.95], "O135": [-0.43, 0.71, -4.29], "O138": [-2.58, 3.02, 1.93], "O147": [-0.29, -2.43, -3.82]}}], "hydrogen's_vibrations_in_r²SCAN": {"charge": "0", "stretches_with_only_that_bond's_atoms_moving_per_cm": [{"bond": "Ge93–H94", "length_angstrom": 1.506, "with_H": {"harmonic": 2245, "anharmonic_fundamental": 2182}, "with_D": {"harmonic": 1599, "anharmonic_fundamental": 1567}}], "harmonic_modes_of_its_H_with_all_other_atoms_held_per_cm": [679, 714, 2232], "their_zero_point_energy_eV": {"H": 0.225, "D": 0.159}}, "run_times": ["r²SCAN relaxation in our DFT code, 42 runs (186 to 188 atoms): 82 to 1,397 s each on 16 vCPUs (AMD EPYC, AMD EPYC 9755, Intel Xeon).", "search of the defect's forms with the learned potential PET-MAD, 4 runs (186 to 188 atoms): 108 to 308 s each on 16 vCPUs (AMD EPYC, Intel Xeon).", "r²SCAN single point with a search for lower states in our DFT code, 8 runs (186 to 188 atoms): 158 to 537 s each on 16 vCPUs (AMD EPYC, Intel Xeon, Intel Xeon 6975P-C, Intel Xeon Platinum 8488C).", "r²SCAN rough single points on the proposed forms in our DFT code, 7 runs (186 to 188 atoms): 133 to 237 s each on 16 vCPUs (AMD EPYC, AMD EPYC 9755, Intel Xeon, Intel Xeon 6975P-C).", "HSE06 relaxation in our DFT code, 6 runs (186 to 188 atoms): 383 to 1,663 s each on 16 vCPUs (AMD EPYC, Intel Xeon).", "HSE06 single point with a search for lower states in our DFT code (187 atoms): 43 s on one H100.", "HSE06 relaxation in our DFT code, 2 runs (186 to 188 atoms): 415 to 500 s each on 32 vCPUs (AMD EPYC).", "HSE06 single point with a search for lower states in our DFT code, 7 runs (186 to 188 atoms): 700 to 1,778 s each on 32 vCPUs (AMD EPYC, Intel Xeon).", "HISS single point with a search for lower states in our DFT code, 4 runs (186 to 187 atoms): 756 to 3,481 s each on 32 vCPUs (AMD EPYC).", "HISS single point with a search for lower states in our DFT code (187 atoms): 71 s on one H200.", "TASK single point with a search for lower states in our DFT code, 4 runs (186 to 187 atoms): 157 to 562 s each on 16 vCPUs (AMD EPYC, Intel Xeon).", "relaxations with a learned potential, and not DFT, 7 runs (187 to 188 atoms): 4 to 16 s each on one shared H100.", "r²SCAN displacements of hydrogen in our DFT code (187 atoms): 724 s on 16 vCPUs (Intel Xeon)."]}